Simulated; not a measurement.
{"guest": "Cl", "face": "ScSi(010)", "about": "Cl in place of Si, from the face inwards. That bears on whether it gathers at the face of a growing film of ScSi, or is buried in it. The face was cut from the crystal with a = 3.98, b = 9.87, c = 3.66 Å, with Sc outermost.", "method": "Plane-wave PAW DFT in VASP 6.6.1, with its usual datasets at 450 eV. rev-vdW-DF2 made the structures, from the proposals of the learned potential PET-MAD. RPBE, BEEF-vdW and r²SCAN+rVV10 are single points on those, with all lengths scaled to each one's own lattice. The face is an ideal one, in a small cell with no other defect, and energies are electronic unless they say otherwise. The slab is Sc24Si24, 12.5 Å thick with its lowest 16 atoms held, in a cell of 0.58 nm² by 26.1 Å. Its k-mesh is 3×3 for structures and 4×4 shifted for energies, which are extrapolated from a Gaussian smearing of 0.2 eV, and have a dipole correction. The slab's runs have no spin, and each state was tested for a magnet from one start in rev-vdW-DF2. Against rev-vdW-DF2's, lengths are +1.2% in RPBE, +0.1% in BEEF-vdW, +0.2% in r²SCAN+rVV10. The guest is counted from HCl less ½ H2, in the gas, and the atom that it replaces from solid Si, which needn't be in equilibrium with this compound.", "search": "One Si atom was replaced in each of 3 of its planes. At each site, PET-MAD relaxed 32 starts up to 1.5 Å off the site, and DFT the lowest one or two that stayed within 2.4 Å of it and left the other atoms on theirs. Any structure in which whole planes of the film had slid was set aside, even if lower, since these values are for the unfaulted film. The guest may be lower between the atoms, on top of the face, or where a neighbour has filled the site, none of which is sought here, and nor is any barrier.", "known_errors": ["Our check against measurements, mostly quoted ones, had only lone atoms in pure metals, with no halogen and only two on a lattice site. It added the interstitials' zero-point energies. For the deepest H's energy against the enthalpy of solution in the bulk, in 14 cases (H), rev-vdW-DF2 was off by a mean 0.11 eV (24% of their mean size), and by 21% in the changes between them, which met our mark. The first figure is 42% in RPBE, 52% in BEEF-vdW and 23% in r²SCAN+rVV10. For the face's state against the deepest, beside the enthalpy of segregation, in 15 cases (C, S, Si and H), rev-vdW-DF2 was off by a mean 0.29 eV (23% of their mean size), and by 56% in the changes between them, which missed our mark. The first figure is 25% in RPBE, 25% in BEEF-vdW and 30% in r²SCAN+rVV10. Those on a lattice site were off by 0.70 eV (50%) and 0.75 eV (79%), against measurements that we had marked beforehand as weak.", "In random samples, the differences between a case's states and tops moved by a mean 0.01 eV (1% of their mean size) and at most 0.10 eV, in 174 cases, with two more k-points each way in rev-vdW-DF2. Lone atoms' formation energies then moved by a mean 0.01 eV (1% of their mean size) and at most 0.14 eV, in 171 cases. The Bader charges' grid wasn't tested.", "Our DFT code, a second code with its own datasets, differed on the energies between states and tops by a mean 0.02 eV (1% of their mean size) and at most 0.14 eV, in 122 cases, and in r²SCAN+rVV10 by a mean 0.02 eV (1% of their mean size) and at most 0.15 eV, in 122 cases. It didn't repeat the formation energies.", "On lattice sites, a larger slab moved those differences in rev-vdW-DF2 by a mean 0.11 eV (13% of their mean size) and at most 0.53 eV, in 18 cases, and the formation energies by a mean 0.09 eV (5% of their mean size) and at most 0.59 eV, in 20 cases.", "Between the atoms, a larger slab moved those differences in rev-vdW-DF2 by a mean 0.08 eV (4% of their mean size) and at most 0.37 eV, in 9 cases, and the formation energies by a mean 0.05 eV (4% of their mean size) and at most 0.20 eV, in 9 cases.", "With three times the starts, on the same potential, 1 of 119 states and 1 of 15 tops were new or over 0.05 eV lower."], "sites": [{"site_under_the_outermost_atoms_Å": 0.4, "the_guest_lies": "beside or over the vacancy, rather than in it", "formation_energy_eV": {"rev-vdW-DF2": -1.13, "RPBE": -0.73, "BEEF-vdW": -1.1, "r²SCAN+rVV10": -1.17, "range": "0.44 eV, 43% of their mean size", "signs": "agree"}, "energy_over_that_at_5.4_Å_eV": {"rev-vdW-DF2": -2.01, "RPBE": -2.26, "BEEF-vdW": -2.28, "r²SCAN+rVV10": -2.16, "range": "0.27 eV, 12% of their mean size", "signs": "agree"}, "in_rev-vdW-DF2": {"move_off_the_site_Å": 1.66, "height_over_the_clean_face's_outermost_atoms_Å": 1.26, "nearest_neighbours_Å": {"Sc": [2.87, 2.87, 2.89, 2.89]}, "bader_charge_e": -0.86, "largest_move_of_a_film_atom_Å": 0.12, "it_and_its_neighbours_Å": "Cl 0.00 0.00 1.26; Sc 1.87 1.78 0.00; Sc 1.87 -1.78 0.00; Sc -1.89 -1.78 0.00; Sc -1.89 1.78 0.00"}}, {"site_under_the_outermost_atoms_Å": 2.1, "the_guest_lies": "in the site", "formation_energy_eV": {"rev-vdW-DF2": 0.6, "RPBE": 1.28, "BEEF-vdW": 0.88, "r²SCAN+rVV10": 0.67, "range": "0.68 eV, 79% of their mean size", "signs": "agree"}, "energy_over_that_at_5.4_Å_eV": {"rev-vdW-DF2": -0.28, "RPBE": -0.25, "BEEF-vdW": -0.3, "r²SCAN+rVV10": -0.33, "range": "0.08 eV, 28% of their mean size", "signs": "agree"}, "in_rev-vdW-DF2": {"move_off_the_site_Å": 0.58, "height_over_the_clean_face's_outermost_atoms_Å": -2.65, "nearest_neighbours_Å": {"Sc": [2.38, 2.67, 2.67, 2.67, 2.67]}, "bader_charge_e": -0.98, "largest_move_of_a_film_atom_Å": 0.23, "it_and_its_neighbours_Å": "Cl 0.00 0.00 -2.65; Sc 0.00 0.00 -5.03; Sc 1.94 -1.83 -2.58; Sc 1.94 1.83 -2.58; Sc -1.94 -1.83 -2.58; Sc -1.94 1.83 -2.58"}}, {"site_under_the_outermost_atoms_Å": 5.4, "the_guest_lies": "in the site", "formation_energy_eV": {"rev-vdW-DF2": 0.87, "RPBE": 1.53, "BEEF-vdW": 1.18, "r²SCAN+rVV10": 1.0, "range": "0.66 eV, 58% of their mean size", "signs": "agree"}, "in_rev-vdW-DF2": {"move_off_the_site_Å": 0.78, "height_over_the_clean_face's_outermost_atoms_Å": -4.61, "nearest_neighbours_Å": {"Sc": [2.36, 2.65, 2.65, 2.66, 2.66]}, "bader_charge_e": -0.98, "largest_move_of_a_film_atom_Å": 0.38, "it_and_its_neighbours_Å": "Cl 0.00 0.00 -4.61; Sc 0.00 0.00 -2.25; Sc -1.93 1.81 -4.76; Sc -1.93 -1.82 -4.76; Sc 1.93 1.81 -4.76; Sc 1.93 -1.82 -4.76"}}], "doubts": ["Some of these results are doubtful; see the notes after them."], "notes_on_the_results": {"doubts": ["The state at 2.1 Å may be a magnet, as its test with spin gave no usable energy.", "The state at 5.4 Å may be a magnet, as its test with spin gave no usable energy."]}, "run_times": ["rev-vdW-DF2 single points on a crystal at several volumes in VASP, 2 runs (2 to 4 atoms): 395 to 665 s each on 16 vCPUs (AMD EPYC).", "RPBE single points on a crystal at several volumes in VASP, 2 runs (2 to 4 atoms): 23 to 237 s each on 16 vCPUs (AMD EPYC).", "BEEF-vdW single points on a crystal at several volumes in VASP, 2 runs (2 to 4 atoms): 395 to 801 s each on 16 vCPUs (AMD EPYC, Intel Xeon).", "r²SCAN+rVV10 single points on a crystal at several volumes in VASP, 2 runs (2 to 4 atoms): 367 to 716 s each on 16 vCPUs (AMD EPYC, Intel Xeon).", "a search with the learned potential PET-MAD, 4 runs (48 atoms): 26 to 66 s each on 16 vCPUs (AMD EPYC).", "rev-vdW-DF2 relaxation of a slab in VASP, with the learned potential PET-MAD choosing the steps, 6 runs (48 atoms): 479 to 775 s each on 16 vCPUs (AMD EPYC, Intel Xeon).", "rev-vdW-DF2 single point on a slab in VASP, with Bader's charges by critic2, 4 runs (48 atoms): 404 to 491 s each on 16 vCPUs (AMD EPYC, Intel Xeon).", "RPBE, BEEF-vdW and r²SCAN+rVV10 single points on a slab in VASP, 4 runs (48 atoms): 854 to 1,505 s each on 16 vCPUs (AMD EPYC, Intel Xeon).", "rev-vdW-DF2 test for spin in VASP, 4 runs (48 atoms): 1,075 to 1,994 s each on 16 vCPUs (AMD EPYC, Intel Xeon).", "rev-vdW-DF2 relaxation of a molecule, and its single points in four functionals, in VASP, 2 runs (2 atoms): 132 to 182 s each on 16 vCPUs (AMD EPYC)."]}